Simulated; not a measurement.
{"material": "amorphous Zr₅₅Al₂₇Ni₁₈", "nominal_atomic_percent": {"Al": 27.0, "Ni": 18.0, "Zr": 55.0}, "how_its_cells_were_made": "The learned potential PET-MAD-S 1.6 cooled 6 melts of about 100 atoms (starting temperature 2100 to 2400 K) at 23 to 26 K/ps, with its pressure corrected to DFT's, to 45% of their starting temperature, and then to 300 K in a few ps. VASP, in r²SCAN at one k-point, without spin, then relaxed each glass's atoms and volume at 0 K. So fast a quench leaves more disorder than a real glass has, and the composition may really crystallise or unmix.", "cells": 6, "density": {"method": "The volume that VASP's r²SCAN gave after the learned potential's quench.", "known_error": "Against 31 measured amorphous metals it was 3% high on average, and its root-mean-square error in a change was 9%.", "g_per_cm3": 5.99}, "resistivity": {"method": "Calculated by the Kubo–Greenwood formula, in r²SCAN without spin, by our plane-wave PAW DFT code, at 500 eV on a shifted 3×3×3 mesh. The formula's delta function is broadened to a half-width of 0.1 eV at 1/e of its height. The cells' conductivities are averaged over the axes and then over the cells. The structure is VASP's relaxed one, with no thermal motion, so the temperature enters only by the Fermi function. Spin–orbit coupling, localisation beyond the cell, and a real sample's impurities, voids and surfaces are left out.", "known_error": "It narrowly missed our bar on 93 measured amorphous metals with under 40% of Mn, Fe and Co. It was about 10% low on average, and the root-mean-square error of the logarithm was 26% (32% among films), against 53% for one constant. By a split made afterwards, the 71 that are based on transition metals give 21% against 28%, with 83% of clearly different pairs in the right order, where our bar is 85%. All ten that measure over 300 µΩ cm came out at 0.4 to 0.7 of that. Only one of the 93 held nitrogen, and none was a boride or phosphide of an early transition metal.", "numerical_tests": "In tests on other cells, a 4×4×4 mesh moved seven resistivities by −2 to +7%. In PBEsol, 200 atoms moved three glasses' by about 1%, and raised a better conductor's by 19%. Our own sum on VASP's matrix elements agreed within 3% in three cells, in r²SCAN and PBEsol.", "cautions": ["Some of these results are doubtful; see the notes after them."], "at_300_k_microohm_cm": 188.0, "its_standard_error_over_the_cells": 6.0, "by_cell_microohm_cm": {"1": 206.0, "2": 170.0, "3": 201.0, "4": 181.0, "5": 195.0, "6": 179.0}, "at_other_broadenings_microohm_cm": {"0.05 eV": 197.0, "0.2 eV": 182.0, "0.4 eV": 175.0}, "notes_on_the_results": {"cautions": ["In cells 1 and 3, the program found no broadening at which the conductivity is level at 300 K.", "Among the checked alloys that were calculated at 100 to 200 µΩ cm, one constant did as well as this method (22%), so a small difference from another such alloy may not be real."]}}, "thermal_conductivity": {"method": "The electrons' part is from the same Kubo–Greenwood sums, in r²SCAN without spin, by our plane-wave PAW DFT code. The vibrations' part is by the harmonic theory of Allen and Feldman, in r²SCAN without spin, by our plane-wave PAW DFT code. That relaxed the atoms of cells 1 and 2 again, and found the force constants by perturbation theory, at 500 eV and Γ with the levels smeared by 0.2 eV. They were interpolated to 4×4×4 wavevectors, and the theory's delta function was given a standard deviation of 0.52 to 0.54 meV. The structure is frozen at every temperature. Anharmonicity and the long free paths of sound waves are left out.", "known_error": "It failed our check on 17 totals from laboratories, with a root-mean-square error of the logarithm of 44%, against 42% for a guess from one resistivity for all. Without one paper's three Fe–Sn films, whose values are indirect, those are 27 and 39%. By a split made afterwards, the seven non-magnetic ones, all bulk glasses of Zr or Pd, give 9 and 15%, but are too few to judge by. The electrons' part has the resistivity's error. In five non-magnetic glasses the vibrations' part was 0.4 to 0.8 of what the measured total leaves after the Wiedemann–Franz law. Only room temperature was compared.", "cautions": ["Some of these results are doubtful; see the notes after them."], "total_at_300_k_w_per_m_k": 4.46, "electrons_part_at_300_k_w_per_m_k": 3.94, "their_lorenz_number_v2_per_k2": 2.46e-08, "vibrations_part_at_300_k_w_per_m_k": 0.53, "total_by_temperature_w_per_m_k": {"100 K": 1.73, "150 K": 2.44, "200 K": 3.12, "250 K": 3.79, "300 K": 4.46, "400 K": 5.82, "500 K": 7.19, "600 K": 8.57}, "notes_on_the_results": {"cautions": ["In cell 2, some interpolated modes away from Γ are imaginary, and are left out."]}}, "thermopower": {"method": "The same Kubo–Greenwood sums, in r²SCAN without spin, by our plane-wave PAW DFT code.", "known_error": "It isn't converged in the mesh or the broadening, and halving or doubling that flipped its sign in about a third of 270 alloys. In three papers' nine glasses, eight of them based on Ca or Ga, its sign was right, and its root-mean-square error was 4 µV/K, against 6 for guessing zero. It didn't follow their changes with composition.", "at_300_k_microvolt_per_k": 1.4, "its_standard_error_over_the_cells": 1.0, "at_other_broadenings_microvolt_per_k": {"0.05 eV": -0.2, "0.2 eV": 1.9}}, "density_of_states": {"method": "Our sums over the same levels, in r²SCAN without spin, by our plane-wave PAW DFT code, each broadened by exp(−x²/s²) with s = 0.15 eV, and counting both spins.", "known_error": "It wasn't checked against measurements. A measured Sommerfeld coefficient is larger than the bare one, by the electrons' coupling to vibrations and spins.", "at_the_fermi_level_per_ev_and_atom": 0.81, "bare_sommerfeld_coefficient_mj_per_k2_and_mole_of_atoms": 1.9, "by_depth_below_the_fermi_level_per_ev_and_atom": {"0.5 eV": 0.97, "1 eV": 0.98, "1.5 eV": 1.0, "2 eV": 1.22, "2.5 eV": 1.54, "3 eV": 1.16, "3.5 eV": 0.64, "4 eV": 0.35, "4.5 eV": 0.25, "5 eV": 0.18, "5.5 eV": 0.19, "6 eV": 0.19, "6.5 eV": 0.15, "7 eV": 0.14, "7.5 eV": 0.12, "8 eV": 0.07}}, "thermodynamics": {"method": "Our harmonic sums over the modes of cells 1 and 2, in r²SCAN without spin, by our plane-wave PAW DFT code, at constant volume and with no part for electrons or spins.", "known_error": "They weren't checked against measurements. They leave out anharmonicity, expansion, the glass transition and the configurational entropy.", "heat_capacity_j_per_g_k": {"100 K": 0.225, "150 K": 0.286, "200 K": 0.316, "250 K": 0.332, "300 K": 0.342, "400 K": 0.352, "500 K": 0.357, "600 K": 0.36}, "vibrational_entropy_at_300_k_j_per_k_and_mole_of_atoms": 33.5, "zero_point_energy_mev_per_atom": 32.5}, "run_times": ["r²SCAN ground state and Kubo–Greenwood sums in our DFT code, 6 runs (98 to 102 atoms): 215 to 311 s each on 16 vCPUs (AMD EPYC).", "r²SCAN relaxation, perturbation theory and Allen–Feldman sums in our DFT code, 2 runs (98 to 102 atoms): 752 to 2,990 s each on 16 vCPUs (AMD EPYC)."]}